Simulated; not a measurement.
{"material": "amorphous Zr₅₆Ti₁₉Ta₁₅Al₁₀ oxide", "family": "amorphous high-κ oxides", "design": {"base": "Zr", "second": "Ti", "second_percent": 19, "third": "Ta", "third_percent": 15, "fourth": "Al", "fourth_percent": 10, "nitrogen": 0}, "nominal_atomic_percent": {"Al": 3.31, "O": 66.94, "Ta": 4.96, "Ti": 6.28, "Zr": 18.51}, "method": "One cell of this glass, which learned potentials quenched from the melt and DFT then relaxed. One cell's values scatter about the glass's. Springs kept the hot anions from pairing. So fast a quench leaves more disorder than a real glass has, and the composition may really crystallise or unmix. VASP then calculated the cells in r²SCAN+rVV10 at one k-point, without spin. A cell counts as relaxed if no force is over 0.15 eV/Å. A learned potential proposes how the ions follow a strain or a field, and directions in which it slides are pinned. That can leave one cell's modulus a fifth too high. The moduli are Voigt's averages, an upper bound. Neighbours are counted within 1.32 times the cation's usual distance to its three nearest anions, and their means are over the cations. The mean bond length averages each kind of bond's median. The formation energy is from the elements' crystals and molecules, whose runs had their own cutoff and k-meshes, with no correction. The electrons' responses are plain r²SCAN's. The spectrum is of independent electrons on a finer mesh, with the empty bands raised by HSE06's shift. Tauc's line is fitted where α is 30,000 to 200,000 per cm, and no gap is given where it ends well below the cells' lowest transitions. The index is at 633 nm, from ε∞ in a finite field, with that spectrum's dispersion.", "check_against_measurements": {"summary": "Against measurements on dense films and bulk glasses of oxides and oxynitrides, this method's mean error, and its root-mean-square error in a change, were: density 1% low and 5% (45 cases); Young's modulus 18% low and 21% (29 cases); index 1% high and 3% (34 cases); dielectric constant κ 3% low and 37% (76 cases); Tauc gap 13% low and 23% (31 cases, and 1 with no value). Over amorphous materials of all sorts, they were 1% high and 2% for 50 bond lengths, and 1% high and 13% for 53 coordination numbers. No formation energy or thermal conductivity was compared.", "properties": {"density": {"bar": "met", "least_change_taken_as_resolved": "12%"}, "Young's modulus": {"bar": "missed, with an error in a change of 21% (23% among films), against a bar of 11% and 64% for predicting no change", "least_change_taken_as_resolved": "26%"}, "refractive index": {"bar": "missed, with an error in a change of 4.1% among films, against a bar of 3.5% and 19% for predicting no change", "least_change_taken_as_resolved": "7%"}, "dielectric constant κ": {"bar": "missed, with an error in a change of 37% (45% among films), against a bar of 15% and 90% for predicting no change", "least_change_taken_as_resolved": "57%"}, "Tauc gap": {"bar": "missed, with an error in a change of 23%, against a bar of 9% and 39% for predicting no change", "least_change_taken_as_resolved": "26%"}, "mean bond length": {"bar": "missed, with an error in a change of 2.7% among films, against a bar of 2% and 22% for predicting no change", "least_change_taken_as_resolved": "4%"}, "mean coordination number": {"bar": "missed, with an error in a change of 13% (15% among films), against a bar of 10% and 69% for predicting no change", "least_change_taken_as_resolved": "17%"}}}, "known_limit": "In the comparison with measurements, five of nine films with much La or Zr had a calculated κ of 1.6 to 1.8 times the measured one, though two of LaLuO₃ had a third too little. So a rise in κ that comes from adding either may not be real.", "atoms_in_the_cell": {"Al": 3, "O": 67, "Ta": 5, "Ti": 6, "Zr": 19}, "density_g_per_cm3": 5.552, "youngs_modulus_gpa": 125.069, "mean_coordination": 6.061, "mean_bond_length_angstrom": 2.058, "formation_energy_ev_per_atom": -3.441, "bulk_modulus_gpa": 108.431, "shear_modulus_gpa": 47.818, "failures": [], "structure_from_the_learned_potential": {"cubic_cell_side_angstrom": 10.72, "positions_angstrom": {"Al": [[1.393, 5.34, 1.083], [1.933, 3.196, 9.374], [4.906, 1.697, 3.497]], "O": [[5.492, 6.184, 6.596], [3.42, 2.341, 10.049], [5.687, 1.035, 10.074], [5.324, 9.166, 2.03], [10.456, 6.651, 3.873], [2.97, 8.78, 2.965], [3.78, 0.17, 4.062], [7.089, 8.84, 4.258], [0.704, 8.821, 8.927], [2.024, 3.753, 2.01], [2.104, 6.448, 2.339], [3.102, 9.708, 6.577], [9.282, 2.172, 1.277], [0.316, 2.577, 9.799], [2.488, 4.649, 10.43], [10.54, 4.448, 1.244], [2.287, 1.704, 6.232], [8.78, 7.453, 0.233], [7.119, 10.296, 7.912], [3.711, 7.146, 0.097], [0.641, 9.135, 1.169], [0.103, 6.865, 7.153], [3.084, 6.999, 8.04], [4.549, 5.161, 2.204], [4.583, 1.28, 7.797], [7.722, 2.553, 9.415], [6.259, 0.527, 3.39], [8.369, 3.786, 3.368], [9.219, 4.449, 6.256], [8.486, 6.704, 5.66], [8.238, 7.34, 8.424], [6.024, 6.517, 9.389], [0.562, 10.19, 6.66], [6.925, 9.21, 10.156], [9.187, 1.029, 8.18], [4.942, 7.581, 4.137], [5.963, 2.939, 2.422], [1.23, 1.282, 3.931], [0.705, 6.602, 10.704], [4.491, 9.398, 8.904], [9.114, 9.82, 5.505], [9.009, 5.035, 9.007], [0.371, 9.283, 3.885], [4.226, 4.169, 8.033], [7.925, 6.379, 3.397], [7.767, 0.233, 1.191], [2.025, 7.409, 5.255], [9.448, 0.912, 3.457], [5.236, 4.187, 10.48], [6.696, 8.312, 6.553], [3.0, 4.401, 5.418], [10.286, 1.979, 5.989], [7.833, 4.789, 0.609], [6.135, 5.028, 4.499], [8.937, 8.978, 2.307], [4.79, 2.306, 5.141], [0.916, 1.06, 1.479], [2.148, 0.557, 8.867], [7.625, 1.363, 5.77], [9.646, 10.292, 10.218], [6.279, 6.87, 1.408], [5.458, 10.303, 5.608], [0.163, 4.064, 4.212], [3.265, 10.371, 0.595], [1.42, 3.86, 7.833], [6.571, 3.392, 7.227], [3.701, 1.712, 2.196]], "Ta": [[3.855, 0.265, 9.687], [3.812, 0.656, 6.192], [7.305, 10.218, 6.015], [6.429, 6.886, 5.142], [9.274, 5.136, 4.403]], "Ti": [[10.673, 8.129, 10.536], [7.814, 6.202, 10.043], [1.484, 7.704, 3.643], [5.109, 9.485, 3.817], [9.261, 6.208, 7.425], [0.008, 0.466, 5.102]], "Zr": [[3.972, 5.824, 9.341], [7.746, 0.432, 9.724], [1.381, 3.451, 5.967], [8.455, 2.593, 7.09], [9.945, 10.634, 1.521], [0.33, 2.782, 2.515], [5.555, 2.868, 8.988], [6.14, 8.346, 8.466], [6.641, 5.01, 2.334], [2.43, 0.018, 2.405], [9.441, 3.575, 10.485], [9.208, 8.295, 4.141], [4.108, 7.202, 1.95], [1.813, 8.181, 7.138], [3.884, 3.456, 1.164], [4.859, 4.224, 6.039], [7.718, 1.725, 2.711], [0.27, 0.094, 8.552], [7.191, 8.684, 1.324]]}}, "structure_relaxed_by_dft": {"cubic_cell_side_angstrom": 10.684, "positions_angstrom": {"Al": [[1.372, 5.32, 1.08], [1.908, 3.146, 9.334], [4.871, 1.677, 3.476]], "O": [[5.512, 6.165, 6.598], [3.408, 2.334, 10.03], [5.661, 1.025, 10.065], [5.297, 9.121, 2.023], [10.439, 6.626, 3.865], [2.991, 8.748, 2.996], [3.753, 0.189, 4.039], [7.076, 8.805, 4.222], [0.744, 8.845, 8.922], [1.998, 3.761, 2.043], [2.087, 6.436, 2.326], [3.097, 9.673, 6.509], [9.222, 2.149, 1.268], [0.271, 2.477, 9.681], [2.447, 4.604, 10.402], [10.495, 4.413, 1.203], [2.259, 1.697, 6.227], [8.763, 7.442, 0.221], [7.01, 10.274, 7.866], [3.691, 7.103, 0.109], [0.662, 9.129, 1.173], [0.117, 6.866, 7.165], [3.154, 7.018, 8.014], [4.538, 5.139, 2.241], [4.577, 1.292, 7.782], [7.707, 2.528, 9.389], [6.218, 0.495, 3.376], [8.369, 3.767, 3.329], [9.178, 4.443, 6.242], [8.49, 6.697, 5.634], [8.194, 7.321, 8.378], [5.998, 6.48, 9.364], [0.569, 10.161, 6.649], [6.883, 9.143, 10.108], [9.092, 0.961, 8.092], [4.928, 7.539, 4.137], [5.932, 2.912, 2.438], [1.241, 1.287, 3.925], [0.709, 6.586, 10.661], [4.455, 9.376, 8.864], [9.093, 9.806, 5.48], [8.983, 5.016, 8.975], [0.402, 9.262, 3.877], [4.218, 4.146, 8.006], [7.924, 6.375, 3.372], [7.725, 0.208, 1.2], [2.032, 7.365, 5.264], [9.442, 0.916, 3.44], [5.214, 4.185, 10.475], [6.708, 8.292, 6.508], [3.021, 4.38, 5.376], [10.263, 1.982, 5.983], [7.807, 4.76, 0.593], [6.188, 4.994, 4.504], [8.938, 8.934, 2.292], [4.774, 2.279, 5.127], [0.894, 1.091, 1.468], [2.153, 0.598, 8.802], [7.589, 1.392, 5.679], [9.606, 10.259, 10.174], [6.268, 6.838, 1.406], [5.428, 10.249, 5.578], [0.168, 4.054, 4.217], [3.228, 10.322, 0.602], [1.426, 3.88, 7.815], [6.555, 3.376, 7.209], [3.666, 1.7, 2.177]], "Ta": [[3.831, 0.272, 9.667], [3.807, 0.68, 6.172], [7.276, 10.209, 5.977], [6.433, 6.874, 5.125], [9.241, 5.131, 4.387]], "Ti": [[10.666, 8.128, 10.495], [7.783, 6.194, 10.018], [1.496, 7.672, 3.655], [5.056, 9.447, 3.801], [9.24, 6.191, 7.415], [0.038, 0.458, 5.1]], "Zr": [[3.952, 5.78, 9.32], [7.687, 0.394, 9.674], [1.387, 3.457, 5.943], [8.429, 2.586, 7.045], [9.904, 10.615, 1.508], [0.284, 2.786, 2.524], [5.539, 2.861, 8.983], [6.074, 8.293, 8.405], [6.625, 4.984, 2.321], [2.389, 0.013, 2.404], [9.37, 3.527, 10.424], [9.191, 8.275, 4.124], [4.099, 7.169, 1.956], [1.84, 8.184, 7.138], [3.839, 3.454, 1.196], [4.876, 4.212, 6.023], [7.679, 1.706, 2.733], [0.252, 0.162, 8.537], [7.172, 8.667, 1.325]]}}, "run_times": ["melt and quench on the learned potential PET-MAD-S 1.6 (with VASP's single points, to correct its pressure), 6 runs (97 to 100 atoms): 5,892 to 11,928 s each on 4 vCPUs (AMD EPYC).", "r²SCAN+rVV10 relaxation in VASP, 6 runs (97 to 100 atoms): 282 to 2,543 s each on 16 vCPUs (AMD EPYC, Intel Xeon).", "r²SCAN response to a field in VASP, 4 runs (97 to 99 atoms): 919 to 2,209 s each on 16 vCPUs (AMD EPYC, Intel Xeon).", "r²SCAN+rVV10 force constants in VASP, 4 runs (97 to 99 atoms): 723 to 1,482 s each on 16 vCPUs (AMD EPYC).", "r²SCAN+rVV10 elastic constants in VASP, 6 runs (97 to 100 atoms): 777 to 1,385 s each on 16 vCPUs (AMD EPYC, Intel Xeon).", "HSE06 levels in VASP, 4 runs (97 to 99 atoms): 251 to 299 s each on 16 vCPUs (AMD EPYC).", "r²SCAN optical spectrum in VASP, 4 runs (97 to 99 atoms): 650 to 1,247 s each on 16 vCPUs (AMD EPYC)."]}